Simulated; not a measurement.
{"formula": "HfGa2", "space_group": "Imma", "property": "Bader charges", "method": {"name": "r²SCAN, with Bader's analysis of the density", "program": "our DFT code", "known_error": "In our tests on over 100 crystals, our DFT code's and VASP's mean charges of an element differed by 0.01 e in the median, and by about 0.3 e at most, in perchlorates, where our DFT code's match a calculation with all the electrons."}, "notes": ["A Bader charge is not an oxidation state: in a salt it's usually smaller, and in an alloy it also counts how the atoms share the space.", "Our own script averages the atoms' charges, and gives any maximum of the density on a bond between two like atoms of a non-metal or metalloid to those atoms.", "Electrons between the atoms, as in an electride, count as an atom's unless the density has a maximum there.", "The values leave out spin–orbit coupling."], "structure": {"cell": {"a": 3.973, "b": 6.499, "c": 7.908}, "sites": [["Hf", "4e", 0, 0.25, 0.0736], ["Ga", "8h", 0, 0.05, 0.6529]], "relaxed_in": "r²SCAN", "starting_structure": "a calculated one from the Alexandria database"}, "values": {"mean_charges_e": {"Hf": 1.33, "Ga": -0.66}, "mean_basin_volumes_Å3": {"Hf": 15.6, "Ga": 17.7}}, "ground_state": {"method": "r²SCAN", "program": "our DFT code", "energy_above_hull_meV_per_atom": 6, "magnetic_order": "none"}, "notes_on_the_results": {"notes": ["The remaining notes are on the crystal's structure and ground state.", "The crystal lies 6 meV per atom above another structure of this formula, a measured one (COD 1522868) in space group I4_1/amd."]}, "run_times": {"this_property": ["Our DFT code, r²SCAN single point with Bader charges (6 atoms, 1,215 k-points): 41 s on 4 vCPUs (Intel Xeon)."]}}